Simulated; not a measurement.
{"series": "Single impacts of O at 25 eV on bare faces of the class: oxide, along the normal, aimed at a point 0.1 Å from the highest atom of the first element in the host's formula", "what_changes": "the material or face, and with it the cell", "about": "These values are gathered from the members' own records, and the series may have further members that aren't given here. A pair of members is compared in the methods that have both. The methods disagree on it if two put it in opposite orders, each by more than any stated margin, and it's otherwise too close to tell if one is within that margin. Signs are counted likewise. A percentage is null where the mean size is within the margin. Agreement between methods doesn't show that they're right.", "quantities": [{"quantity": "the share of its energy that the projectile takes away, in %", "methods_and_checks": ["Each value is from one trajectory of a neutral atom into a slab at rest, by Born–Oppenheimer dynamics in VASP in the functional that is named. It hasn't been checked against measurements. The periodic cells are small, which can change what leaves and the damage. Such cells were tested against much larger ones with Ar, on a learned potential. Where either cell lost an atom off its top, both lost as many in about 70%. The counts of broken bonds differed by 28% of their mean. Bonds are judged by distance."], "members": [{"member": "bare amorphous InGaZnO₄", "note": "In r²SCAN: The O is reflected, and keeps 13.52 eV (54.1% of its energy). Nothing else leaves within 527 fs. Once relaxed, atoms of the slab that have moved by over 1 Å: 1 Ga and 1 O (the deepest began 1.2 Å beneath the host's top). The furthest move is 2.51 Å. Bonds between its remaining atoms that are broken: 1 In–O and 1 Zn–O. New ones: 1 Zn–O, 1 In–O and 1 Ga–O (1.94 to 2.23 Å). Its own record lists a doubt.", "r²SCAN": 54.1}, {"member": "bare monoclinic HfO₂(-111)", "note": "In r²SCAN: The O is reflected, and keeps 15.91 eV (63.7% of its energy). Nothing else leaves within 139 fs. No bond is left broken or new. Its own record lists a doubt.", "r²SCAN": 63.7}]}, {"quantity": "the projectile's greatest depth beneath the host's highest atom, in Å", "methods_and_checks": ["Each value is from one trajectory of a neutral atom into a slab at rest, by Born–Oppenheimer dynamics in VASP in the functional that is named. It hasn't been checked against measurements."], "members": [{"member": "bare amorphous InGaZnO₄", "note": "Its own record lists a doubt.", "r²SCAN": -0.05}, {"member": "bare monoclinic HfO₂(-111)", "note": "Its own record lists a doubt.", "r²SCAN": -0.29}]}, {"quantity": "the greatest kinetic energy of any of the slab's atoms, in eV", "methods_and_checks": ["Each value is from one trajectory of a neutral atom into a slab at rest, by Born–Oppenheimer dynamics in VASP in the functional that is named. It hasn't been checked against measurements."], "members": [{"member": "bare amorphous InGaZnO₄", "note": "Its own record lists a doubt.", "r²SCAN": 10.05}, {"member": "bare monoclinic HfO₂(-111)", "note": "Its own record lists a doubt.", "r²SCAN": 7.2}]}, {"quantity": "the potential energy at the step with the greatest force on the projectile, in eV", "methods_and_checks": ["Single points in VASP on structures from one r²SCAN trajectory for each member, counted from the slab at rest and the projectile far away. All the methods share those structures, and what an impact leaves is partly chance, so their agreement doesn't make a jump between members a trend. No such energy has been checked against a measurement."], "members": [{"member": "bare amorphous InGaZnO₄", "note": "Its own record lists a doubt.", "r²SCAN": 21.75, "r²SCAN+rVV10": 21.67, "PBEsol": 20.31, "RPBE": 21.85}, {"member": "bare monoclinic HfO₂(-111)", "note": "Its own record lists a doubt.", "r²SCAN": 22.47, "r²SCAN+rVV10": 22.38, "PBEsol": 21.32, "RPBE": 22.91}], "agreement": {"margin": 0.2, "all methods": {"on_each_member's_sign": {"agree": 2, "disagree": 0}, "on_each_pair's_order": {"agree": 1, "disagree": 0}}, "r²SCAN+rVV10 against r²SCAN": {"on_each_member's_sign": {"agree": 2, "disagree": 0}, "on_each_pair's_order": {"agree": 1, "disagree": 0}, "mean_difference": -0.085, "mean_absolute_difference_as_percent_of_the_mean_size": 0.4, "mean_absolute_difference_in_changes_between_members_as_percent_of_their_mean_size": 1.4}, "PBEsol against r²SCAN": {"on_each_member's_sign": {"agree": 2, "disagree": 0}, "on_each_pair's_order": {"agree": 1, "disagree": 0}, "mean_difference": -1.29, "mean_absolute_difference_as_percent_of_the_mean_size": 5.9, "mean_absolute_difference_in_changes_between_members_as_percent_of_their_mean_size": 40.3}, "RPBE against r²SCAN": {"on_each_member's_sign": {"agree": 2, "disagree": 0}, "on_each_pair's_order": {"agree": 1, "disagree": 0}, "mean_difference": 0.27, "mean_absolute_difference_as_percent_of_the_mean_size": 1.2, "mean_absolute_difference_in_changes_between_members_as_percent_of_their_mean_size": 47.2}}}]}